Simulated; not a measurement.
{"formula": "La4Si3", "space_group": "I-43d", "property": "relaxed structure and formation energy", "method": {"name": "r²SCAN", "program": "dft", "known_error": "On alloys and other crystals with few anions or none in our tests, it missed measured formation enthalpies by 0.05 eV per atom and volumes by 1.5% on average. Its competing phases and elements may have used any of our builds. Put on one zero, their energies agreed within 0.13 meV per atom in nine of ten, but about one magnetic run in fifty ended in another state."}, "notes": ["A learned potential took the relaxation's first steps, and DFT finished it. No distortion of lower symmetry was looked for, except any that an order of spins or orbitals brings, so the crystal may be unstable against one.", "The hull is built from a list of measured and predicted phases of these elements, in the same method. Most of those were relaxed by a learned potential and then loosely by DFT, which in a few left the potential's cell as it was.", "The formation energy is relative to double hcp La and diamond Si.", "Our list of phases has no other structure of this formula, so none was compared."], "caution": "Some of these results are doubtful; see the notes after them.", "values": {"formation_energy_eV_per_atom": -0.762, "energy_above_hull_meV_per_atom": 0, "cohesive_energy_eV_per_atom": 5.01, "band_gap_eV": 0.0, "states_at_fermi_level_per_eV_per_atom": 0.03, "unenhanced_sommerfeld_coefficient_mJ_per_K2_per_mol_of_atoms": 0.07, "density_g_per_cm3": 5.21, "volume_Å3_per_atom": 29.16, "magnetic_order": "none", "dimensions_of_bonding": 3, "is_polar": false, "nearest_neighbours_Å": {"La–Si": 3.07}, "neighbours": {"La": "6 Si (3 at 3.07 and 3 at 3.41 Å) and 3 La at 3.65 Å", "Si": "8 La (4 at 3.07 and 4 at 3.41 Å)"}, "lowest_mixture_of_other_formulas": [{"formula": "La5Si4", "space_group": "P4_12_12", "share_of_atoms": 0.771, "formation_energy_eV_per_atom": -0.762, "structure_is_from": "the Materials Project"}, {"formula": "La5Si3", "space_group": "I4/mcm", "share_of_atoms": 0.229, "formation_energy_eV_per_atom": -0.676, "structure_is_from": "the Materials Project"}], "energy_above_that_mixture_meV_per_atom": -20}, "structure": {"cell": {"a": 9.347}, "sites": [["La", "16c", 0.0665, 0.0665, 0.0665], ["Si", "12a", 0.375, 0, 0.25]], "relaxed_in": "r²SCAN", "before_relaxation": {"source": "a calculated one, made by putting other elements into a structure from the Materials Project or the Crystallography Open Database and relaxing it with the learned potential PET-OMat", "space_group": "I-43d", "cell": {"a": 9.301}, "sites": [["La", "16c", 0.0678, 0.0678, 0.0678], ["Si", "12a", 0.375, 0, 0.25]]}}, "notes_on_the_results": {"notes": ["The states at the Fermi level are averaged over about 0.1 eV. Its bands overlap so little that this average may be what gives it most of them, so they and the Sommerfeld coefficient are only rough.", "The relaxed crystal is itself among the listed phases, one built by analogy with a form of La₄Pb₃.", "No lower state came from starting with parallel spins.", "It has no gap, as the valence and conduction bands overlap, by at least 0.19 eV.", "Its bands, in r²SCAN, touch or overlap only slightly, and that functional can close a real gap."]}, "run_times": {"relaxation_and_ground_state": ["The learned potential PET-MAD, first guess at the structure, which DFT may not use (14 atoms): 13 s on 4 vCPUs (AMD EPYC).", "r²SCAN single point, 5 runs (14 atoms): from 15 s (5×5×5 k-mesh, light settings) to 26 s (5×5×5 k-mesh, spin-polarised, light settings) on 4 vCPUs (AMD EPYC), summing to 1.7 min.", "r²SCAN relaxation (14 atoms, 5×5×5 k-mesh, 5 steps): 10 s on 16 vCPUs (AMD EPYC).", "r²SCAN single point with band energies, 3 runs (14 atoms, 5×5×5 k-mesh): from 20 s (bands at 9 k-points) to 32 s (bands at 29 k-points) on 4 vCPUs (AMD EPYC), summing to 75 s.", "r²SCAN single point with band energies (14 atoms, 5×5×5 k-mesh, bands at 97 k-points): 24 s on 16 vCPUs (AMD EPYC).", "Together these used 22 vCPU-minutes."]}}